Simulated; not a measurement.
{"formula": "KPuBr5", "space_group": "C2/c", "property": "magnetic ground state among collinear orders", "method": {"name": "r²SCAN+rVV10", "program": "dft", "known_error": "On compounds of Ce, Yb and the actinides in our tests, it told rightly whether a magnet has a net moment or is an antiferromagnet in 29 of 41, and gave moments to 30 of 43 that have no magnetic order."}, "notes": ["The moments are spins alone, and a site's is that within a sphere whose radius is about 0.4 of its atom's shortest bond.", "A label such as Br2 counts that element's sites, in the structure's order.", "The values with spin–orbit coupling rest on a further run, with no atom moved and the spins started along c. All the others leave it out. A small change in an actinide's spin doesn't show that the coupling matters little.", "A partly filled 5f shell has several states in r²SCAN, and a calculation can end in one that is up to 0.1 eV per atom above the lowest, with another gap and another ranking of the magnetic orders.", "The moments on plutonium are the spins alone, without the orbital moment, which opposes the spin and is usually as large or larger. The real moments on plutonium, and their order, may be quite different, or they may vanish.", "r²SCAN puts the filled 5f levels of plutonium too high and the empty ones too low, so the real gap may be much wider than r²SCAN's, as it was by 1.5 to 2 eV in our tests of three dioxides."], "caution": "Some of these results are doubtful; see the notes after them.", "values": {"magnetic_order": "antiferromagnetic", "kind_of_order_is_decided_in_this_method": true, "net_moment_μB_per_formula_unit": 0.0, "site_moments_μB": {"Pu": [4.03, -4.03], "Br2": [0.05, -0.05], "Br3": [0.06, -0.06]}, "with_spin_orbit": {"sizes_of_spin_moments_μB": {"Pu": 3.81}}, "without_it_on_the_same_k_points": {"sizes_of_spin_moments_μB": {"Pu": 4.03}}, "list_of_orders": [{"order": "the ground state's order (spins opposed in all of the Pu–Pu pairs at 5.71 Å and all at 7.18 Å)", "energy_meV_per_magnetic_atom": -1.3}, {"order": "spins opposed in half of the Pu–Pu pairs at 5.71 Å and all at 7.18 Å", "energy_meV_per_magnetic_atom": -0.1}, {"order": "spins opposed in half of the Pu–Pu pairs at 5.71 Å and half at 7.18 Å", "energy_meV_per_magnetic_atom": -0.1}, {"order": "parallel spins", "energy_meV_per_magnetic_atom": 0}]}, "structure": {"cell": {"a": 12.216, "b": 7.558, "c": 11.411, "beta": 113.04}, "sites": [["K", "4e", 0, 0.5035, 0.25], ["Pu", "4a", 0, 0, 0], ["Br", "4e", 0, 0.0546, 0.25], ["Br", "8f", 0.1151, 0.3163, 0.0341], ["Br", "8f", 0.2078, 0.1675, 0.6243]], "relaxed_in": "r²SCAN+rVV10", "starting_structure": "a calculated one from the Alexandria database"}, "ground_state": {"method": "r²SCAN+rVV10", "program": "dft", "energy_above_hull_meV_per_atom": 63}, "notes_on_the_results": {"notes": ["By their coarse meshes of k-points, the list's energies can be several meV off.", "The crystal's relaxation moved far from the starting structure.", "Spins are opposed in all of the Pu–Pu pairs at 5.71 Å and in all at 7.18 Å. The spins form alternating (1 0 −1) layers, 4.9 Å apart. The pairs that Br bridges at over 140° are Pu–Br–Pu at 5.71 Å (164°), all opposed.", "This is the lowest state found from 11 collinear starts. The list's distances and energies, per Pu, are from rougher runs with fewer k-points, on the structure relaxed from parallel spins. With the full k-points, and relaxed only where that promised a gain, this state lies 1.3 meV per Pu below parallel spins. Relaxing this order promised next to no gain, so its structure is the one to which the parallel start relaxed. The list leaves out further states, from 0.0 up."]}}